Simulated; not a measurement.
{"material": "amorphous SiO₂/largely crystalline HfO₂ with an oxide layer of 75% Lu and 25% Ca", "family": "dipole layers between amorphous silica and largely crystalline hafnia", "design": {"dopant": "Ca", "codopant": "Lu", "share": 75}, "added_cations_1e14_per_cm2": {"Ca": 1.81, "Lu": 5.44}, "method": "Learned potentials made this structure. NEP89 quenched the two films, and PET-MAD relaxed them, and then, with every mass set to 25 u, melted the middle of the stack at 5000 K, held it at 3200 K for 4.5 ps, cooled it to 1400 K in 9 ps and then to 100 K, and relaxed it. r²SCAN at 500 eV (PAW, Γ point, dipole correction) then relaxed it for up to 12 steps, towards 0.12 eV/Å. Atoms tagged 0 stayed where the potentials put them, and those tagged 2 moved as one body. The undoped stacks' and crystalline oxides' values were calculated beforehand in the DFT code, with the same PAW files. A threshold shift is the vacuum step of a blank, which is the same stack with a layer of HfO₂, less this stack's.", "check_against_measurements": "This method missed its check: for six elements, differences between mean shifts were 0.32 V off, where 0.25 was allowed and predicting no change gives 0.44. That supports a large change's direction, and not its size. The other quantities are unchecked. No measured shift was compared for Ca. No measured shift was compared for Lu.", "limits": "There is no silicon channel, gate metal or fixed charge, and the layer was put at the interface by hand. The potentials have no explicit long-range electrostatics. PET-MAD's energies favour large dipoles more than r²SCAN's do, so it probably exaggerates differences between layers. The slab's free faces can set its gap. The melt's height is fixed by an assumed volume for each oxide, which the added thickness mostly repeats.", "note": "This is one small glass. Its step scatters from glass to glass by 0.6 to 1.2 V, depending on the layer, so only the mean of many is a prediction. A state's shares are as the DFT code divides it among the atoms, and another division would give other shares.", "zero_of_the_shifts": "The blank only adds HfO₂ to HfO₂, which should shift nothing, yet its vacuum step lies 0.26 ± 0.05 V from that of the stack with no layer, for an unknown cause. So the zero of these shifts is unsure by about that much, and those from the blank were mostly more negative than the measured ones.", "threshold_shift_of_all_cells_V": {"mean": -0.442, "standard_error": 0.078, "cells": 128, "mean_from_the_stack_with_no_layer": -0.178}, "r2SCAN": {"vacuum_step_hafnia_less_silica_eV": 1.094, "slab_gap_eV": 3.014, "highest_filled_state_shares": {"Si": 0.0, "O": 0.95, "Hf": 0.05, "Ca": 0.0, "Lu": 0.0}, "lowest_empty_state_shares": {"Si": 0.3, "O": 0.68, "Hf": 0.0, "Ca": 0.0, "Lu": 0.02}, "threshold_shift_V": -2.342, "largest_force_left_eV_per_angstrom": 0.108, "dopants": {"Ca": {"effective_coordination_number": 5.34, "oxygen_bond_angstrom": 2.366, "share_of_its_oxygens_on_Si": 0.25, "share_of_its_oxygens_on_Hf": 0.75}, "Lu": {"effective_coordination_number": 4.76, "oxygen_bond_angstrom": 2.185, "share_of_its_oxygens_on_Si": 0.48, "share_of_its_oxygens_on_Hf": 0.56}}, "Si_O_Si_bridges": 42, "oxygens_on_one_Si": 12, "O_O_bonds": 0}, "structure_from_the_learned_potentials": {"cell_angstrom": [10.5, 10.5, 29.0], "elements": "Si O O O O O O Si O Si O O Si O Si Si O O O O O O O Si O Si Si Si O Si O O Si O Si O O O Si Si O O O O O O Si Si O O O O O O Si Si O O O O O Si Si O O O O Si O Si O Si Hf O O Hf O O Hf Hf Hf O O Hf O O Hf O O O O O O Hf Hf O O Hf O O O O O O O O Hf O O Hf O O Hf Hf O O Hf O O O O O O Hf O Hf O O O Hf O O O Hf Hf Hf Hf O O O O O Hf Hf Ca Lu O O O Ca O Lu O O O Lu Lu O Lu O Lu O O", "tags": "1110101010101110100110010101011000111110100101100001110011010011010000012111122211122211212122121112111211122212212212112221211112122121212122221111111111111111111", "positions_angstrom": [[10.232, 3.477, 10.318], [2.232, 10.469, 11.408], [0.67, 1.773, 15.032], [4.388, 4.452, 6.165], [5.967, 7.314, 15.046], [7.135, 4.186, 6.098], [2.802, 2.474, 12.307], [8.097, 5.47, 6.473], [9.046, 2.415, 10.57], [2.338, 1.19, 5.909], [6.58, 1.644, 9.864], [5.652, 2.505, 7.542], [5.757, 6.292, 9.124], [7.202, 6.534, 9.894], [0.139, 3.285, 14.768], [0.326, 8.301, 8.534], [10.46, 6.571, 13.829], [5.387, 7.601, 8.142], [7.51, 8.94, 7.076], [7.191, 3.711, 11.79], [10.414, 4.23, 16.033], [2.685, 3.723, 7.877], [7.8, 0.941, 7.666], [2.031, 3.92, 12.445], [9.202, 10.196, 5.52], [7.464, 2.282, 11.124], [0.176, 9.542, 5.852], [3.827, 6.499, 11.542], [9.549, 5.746, 5.772], [3.26, 1.21, 11.33], [0.602, 8.612, 12.241], [5.148, 8.707, 5.881], [6.307, 1.23, 8.314], [0.181, 9.492, 7.466], [1.772, 8.922, 11.216], [9.538, 5.847, 17.971], [9.466, 7.666, 9.338], [5.003, 6.958, 12.538], [8.71, 6.212, 9.349], [5.132, 10.328, 6.137], [7.371, 5.834, 13.358], [1.743, 5.409, 5.937], [5.978, 4.854, 8.379], [2.926, 5.193, 12.01], [0.517, 6.892, 7.744], [3.242, 1.822, 9.807], [5.892, 6.355, 13.743], [0.481, 6.482, 6.17], [0.49, 7.967, 5.384], [2.345, 2.781, 5.452], [3.814, 0.568, 5.592], [5.886, 9.997, 14.062], [1.351, 8.776, 9.652], [0.599, 3.887, 11.661], [2.765, 4.144, 6.307], [6.256, 7.944, 6.812], [9.533, 5.073, 10.3], [5.258, 2.079, 14.016], [8.501, 5.274, 8.049], [4.657, 0.67, 11.89], [6.557, 0.323, 5.474], [7.849, 10.387, 6.405], [5.762, 0.786, 13.126], [8.804, 8.598, 13.421], [1.267, 0.123, 5.28], [0.807, 2.844, 9.301], [5.297, 0.058, 7.763], [2.272, 2.344, 8.622], [1.971, 1.234, 7.493], [5.749, 4.013, 6.988], [7.004, 6.656, 6.193], [10.337, 8.231, 13.645], [9.991, 2.24, 23.285], [3.288, 0.608, 16.031], [6.798, 4.052, 19.951], [0.386, 5.693, 19.569], [8.694, 0.121, 15.82], [3.593, 3.989, 23.712], [2.15, 7.487, 22.19], [4.741, 5.737, 23.278], [2.896, 3.971, 18.184], [7.217, 0.391, 20.081], [4.62, 7.534, 19.819], [9.989, 5.739, 23.294], [5.991, 5.738, 21.693], [6.033, 0.487, 23.659], [0.483, 2.126, 19.508], [4.362, 5.435, 18.398], [8.841, 7.49, 23.72], [3.691, 7.007, 16.41], [8.844, 0.496, 23.72], [1.961, 4.09, 20.026], [8.842, 3.988, 23.715], [4.739, 9.234, 23.284], [0.587, 9.224, 19.582], [0.74, 9.232, 21.708], [4.334, 2.676, 18.658], [5.221, 5.52, 16.39], [9.832, 9.342, 17.857], [0.784, 3.991, 23.658], [7.203, 7.506, 20.026], [6.709, 6.313, 17.787], [9.936, 3.84, 19.53], [3.268, 9.236, 21.896], [9.83, 0.442, 19.893], [4.462, 9.16, 17.884], [3.187, 7.529, 18.322], [8.52, 2.24, 21.896], [0.784, 0.489, 23.658], [7.406, 7.489, 22.187], [7.208, 1.966, 18.034], [3.592, 7.487, 23.711], [9.991, 9.238, 23.295], [5.918, 5.91, 19.613], [8.519, 9.241, 21.909], [3.265, 5.738, 21.895], [8.419, 0.395, 18.378], [0.747, 2.238, 21.703], [4.763, 0.433, 19.755], [1.884, 0.474, 20.02], [0.739, 5.742, 21.706], [3.271, 2.236, 21.902], [6.033, 3.994, 23.659], [5.974, 2.13, 19.587], [3.593, 0.485, 23.715], [5.769, 9.23, 19.514], [1.833, 2.286, 17.963], [8.834, 7.498, 16.17], [1.657, 5.858, 17.916], [7.407, 0.49, 22.192], [1.887, 7.472, 20.033], [8.518, 5.74, 21.905], [6.032, 7.484, 23.654], [8.433, 7.563, 18.176], [7.404, 3.99, 22.186], [0.051, 0.107, 16.187], [4.739, 2.237, 23.291], [9.962, 1.559, 17.644], [5.993, 2.244, 21.708], [9.86, 7.552, 19.724], [0.783, 7.49, 23.668], [5.994, 9.233, 21.701], [2.155, 3.987, 22.186], [2.156, 0.486, 22.188], [8.498, 3.825, 17.619], [6.835, 3.602, 14.093], [7.175, 1.224, 12.374], [9.305, 3.538, 13.829], [2.923, 7.82, 11.432], [4.24, 9.064, 15.591], [3.702, 3.982, 16.273], [0.148, 6.326, 16.193], [5.119, 5.017, 14.246], [0.543, 8.959, 14.941], [4.508, 6.132, 10.129], [3.245, 0.553, 18.256], [3.277, 2.361, 15.021], [1.894, 9.164, 17.985], [7.633, 8.909, 15.064], [1.572, 3.899, 14.003], [9.192, 5.286, 12.636], [7.177, 9.264, 17.951], [6.8, 4.228, 16.073]]}, "structure_after_r2SCAN": {"cell_angstrom": [10.5, 10.5, 29.0], "elements": "Si O O O O O O Si O Si O O Si O Si Si O O O O O O O Si O Si Si Si O Si O O Si O Si O O O Si Si O O O O O O Si Si O O O O O O Si Si O O O O O Si Si O O O O Si O Si O Si Hf O O Hf O O Hf Hf Hf O O Hf O O Hf O O O O O O Hf Hf O O Hf O O O O O O O O Hf O O Hf O O Hf Hf O O Hf O O O O O O Hf O Hf O O O Hf O O O Hf Hf Hf Hf O O O O O Hf Hf Ca Lu O O O Ca O Lu O O O Lu Lu O Lu O Lu O O", "tags": "1110101010101110100110010101011000111110100101100001110011010011010000012111122211122211212122121112111211122212212212112221211112122121212122221111111111111111111", "positions_angstrom": [[10.235, 3.473, 10.297], [2.242, 10.481, 11.36], [0.705, 1.748, 14.923], [4.388, 4.452, 6.165], [5.982, 7.282, 14.974], [7.135, 4.186, 6.098], [2.82, 2.48, 12.264], [8.097, 5.47, 6.473], [9.055, 2.41, 10.554], [2.338, 1.19, 5.909], [6.584, 1.624, 9.848], [5.652, 2.505, 7.542], [5.755, 6.29, 9.127], [7.199, 6.549, 9.875], [0.137, 3.245, 14.68], [0.326, 8.301, 8.534], [10.556, 6.558, 13.772], [5.387, 7.601, 8.142], [7.51, 8.94, 7.076], [7.141, 3.717, 11.691], [10.378, 4.183, 15.937], [2.685, 3.723, 7.877], [7.8, 0.941, 7.666], [2.051, 3.932, 12.409], [9.202, 10.196, 5.52], [7.467, 2.282, 11.097], [0.176, 9.542, 5.852], [3.844, 6.505, 11.517], [9.549, 5.746, 5.772], [3.281, 1.214, 11.301], [0.618, 8.595, 12.166], [5.148, 8.707, 5.881], [6.307, 1.23, 8.314], [0.181, 9.492, 7.466], [1.803, 8.926, 11.179], [9.524, 5.782, 17.871], [9.465, 7.674, 9.327], [5.057, 6.958, 12.461], [8.708, 6.216, 9.35], [5.132, 10.328, 6.137], [7.393, 5.801, 13.302], [1.743, 5.409, 5.937], [5.978, 4.854, 8.379], [2.932, 5.211, 11.975], [0.517, 6.892, 7.744], [3.266, 1.827, 9.776], [5.916, 6.328, 13.674], [0.481, 6.482, 6.17], [0.49, 7.967, 5.384], [2.345, 2.781, 5.452], [3.814, 0.568, 5.592], [5.909, 9.944, 13.963], [1.386, 8.764, 9.611], [0.643, 3.898, 11.591], [2.765, 4.144, 6.307], [6.256, 7.944, 6.812], [9.538, 5.073, 10.27], [5.248, 2.032, 13.958], [8.501, 5.274, 8.049], [4.68, 0.656, 11.823], [6.557, 0.323, 5.474], [7.849, 10.387, 6.405], [5.774, 0.754, 13.073], [8.823, 8.496, 13.32], [1.267, 0.123, 5.28], [0.796, 2.826, 9.263], [5.297, 0.058, 7.763], [2.272, 2.344, 8.622], [1.971, 1.234, 7.493], [5.749, 4.013, 6.988], [7.004, 6.656, 6.193], [10.372, 8.211, 13.581], [9.972, 2.173, 23.157], [3.28, 0.522, 15.913], [6.789, 3.98, 19.807], [0.375, 5.626, 19.466], [8.728, 0.085, 15.663], [3.574, 3.922, 23.583], [2.132, 7.42, 22.062], [4.722, 5.67, 23.15], [2.873, 3.892, 18.067], [7.197, 0.318, 19.946], [4.611, 7.462, 19.694], [9.97, 5.672, 23.165], [5.972, 5.671, 21.565], [6.014, 0.42, 23.531], [0.466, 2.062, 19.39], [4.35, 5.352, 18.291], [8.822, 7.423, 23.592], [3.676, 6.936, 16.29], [8.826, 0.429, 23.592], [1.944, 4.02, 19.894], [8.823, 3.921, 23.587], [4.721, 9.168, 23.155], [0.566, 9.167, 19.46], [0.722, 9.165, 21.58], [4.313, 2.606, 18.539], [5.194, 5.457, 16.302], [9.812, 9.306, 17.734], [0.765, 3.924, 23.53], [7.193, 7.441, 19.89], [6.692, 6.248, 17.662], [9.929, 3.776, 19.427], [3.25, 9.169, 21.768], [9.809, 0.386, 19.771], [4.446, 9.09, 17.771], [3.174, 7.459, 18.218], [8.501, 2.173, 21.768], [0.766, 0.422, 23.53], [7.387, 7.422, 22.058], [7.164, 1.89, 17.896], [3.574, 7.42, 23.582], [9.973, 9.172, 23.167], [5.911, 5.841, 19.492], [8.5, 9.174, 21.781], [3.246, 5.671, 21.766], [8.385, 0.339, 18.258], [0.728, 2.171, 21.574], [4.747, 0.36, 19.642], [1.863, 0.409, 19.883], [0.72, 5.675, 21.578], [3.252, 2.169, 21.773], [6.015, 3.927, 23.53], [5.949, 2.063, 19.467], [3.574, 0.418, 23.586], [5.757, 9.162, 19.392], [1.814, 2.211, 17.81], [8.861, 7.441, 16.055], [1.654, 5.785, 17.802], [7.388, 0.423, 22.064], [1.872, 7.403, 19.901], [8.499, 5.673, 21.777], [6.014, 7.417, 23.526], [8.423, 7.498, 18.065], [7.385, 3.924, 22.058], [0.062, 0.083, 16.118], [4.721, 2.17, 23.162], [9.918, 1.536, 17.532], [5.975, 2.177, 21.58], [9.846, 7.498, 19.598], [0.764, 7.423, 23.54], [5.975, 9.166, 21.573], [2.136, 3.92, 22.057], [2.137, 0.419, 22.059], [8.464, 3.763, 17.545], [6.822, 3.563, 14.011], [7.194, 1.228, 12.346], [9.327, 3.498, 13.708], [2.969, 7.843, 11.392], [4.242, 8.995, 15.505], [3.682, 3.922, 16.155], [0.185, 6.274, 16.13], [5.12, 4.991, 14.134], [0.574, 8.975, 14.836], [4.487, 6.118, 10.088], [3.234, 0.482, 18.15], [3.232, 2.283, 14.943], [1.865, 9.085, 17.847], [7.658, 8.86, 14.985], [1.56, 3.912, 13.946], [9.236, 5.318, 12.627], [7.164, 9.199, 17.798], [6.773, 4.161, 15.972]]}, "run_times": ["melt and quench of 2 cells with the learned potential PET-MAD, 64 runs (163 atoms): 2,431 to 6,362 s each on 4 vCPUs (AMD EPYC, Intel Xeon).", "r²SCAN relaxation, 128 runs (163 atoms): 152 to 1,458 s each on 16 vCPUs (AMD EPYC, Intel Xeon).", "HSE06 single point, 4 runs (163 atoms): 861 to 1,273 s each on 16 vCPUs (AMD EPYC, Intel Xeon)."]}